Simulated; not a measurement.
{"title": "The resistivity that dilute Pt adds to ZrSi2", "method": "Plane-wave PAW DFT in our DFT code, at 570 eV with a Fermi–Dirac smearing of 0.1 eV. In a small cell of 72 sites, r²SCAN relaxed each defect from one or more shaken starts with no symmetry, and the lowest end was searched for lower electronic and magnetic states in each functional but LAK, which is run without spin, and only where r²SCAN finds no moment. A moment that gains under 0.01 eV is dropped. That form, and up to two within 0.2 eV of it, were then relaxed with their symmetry held in a large cell of 216 sites at the crystal's own lattice, which chose between them. The resistivity is that of a lone defect in the infinite metal, to all orders in the large cell's self-consistent potential (on 3×3×3 k-points), and is averaged over its equivalent sites and orientations. One at.% is one defect for each 100 of the crystal's atoms. PBEsol, RPBE and LAK take the same structure, scaled to their own volume of the crystal. It's the cold, dilute limit, with no phonons, clusters or Kondo effect, and with no spin–orbit coupling unless that is named.", "our tests": "In our r²SCAN tests on about ten symmetric defects in six good metals, a denser mesh or a smearing of 0.04 eV changed the resistivity by at most 2%, and a cell of half the size by at most 4% (or 5% for one very weak scatterer). On 28 impurities' places, about twice as many fresh starts of the same kinds found nothing lower by more than about 0.01 eV, but other kinds of start often did. The functionals' spread is no bound on the error. Where H, B, C, N, O, F, P, S, Cl or Ar stands for a host atom, it was also searched from farther off that site. That found a lower form or pair at about one site in five, as their records say. Other guests had that search only in a few roomy hosts. About 600 of the searched sites also had a wider search in VASP, which led to a still lower form or pair at about 4% of them, so some of the rest probably have one too.", "lab check": "This method passed its lab check on elemental metals. The main method differed from the measured residual resistivities of 67 solutes and vacancies, in 12 elemental metals, by 30% on average, where our limit for passing is 35%. The 6 vacancies were off by a factor of 1.6 on average (5 too high), and the 12 solutes in cobalt by a factor of 1.6 on average (11 too low). The worst was a magnetic solute, too low by a factor of 4.9 in r²SCAN, but within a quarter in three other functionals. The main method differed from 6 less certain values, among them Ru's only two, by a factor of 2.3 on average. We found no measurement for Rh, Ir or a compound.", "host": {"formula": "ZrSi2", "structure": "C49", "space group": "Cmcm (63)", "a, b and c in r²SCAN, Å": [3.689, 14.871, 3.665]}, "defects": [{"defect": "Pt bound to a vacancy on the Zr site", "the added resistivity in the dilute limit, in µΩ·cm per at.%, as a mean over directions": {"r²SCAN": 75.0, "PBEsol": 72.1, "RPBE": 69.2, "LAK": 75.5}, "the methods' range, as % of their mean": 9, "that resistivity along each axis, in r²SCAN": {"a": 56.1, "b": 122.0, "c": 47.3}, "that resistivity from the small cell, in r²SCAN": {"relaxed": 78.7, "with the host's atoms left on their sites": 74.7, "relaxed, with spin–orbit coupling": 79.5}, "the relaxed defect, in r²SCAN": {"nearest atoms' distances from it, Å (and those of their sites in the perfect crystal)": ["1 Si at 2.30 (1.93)", "2 Si at 2.42 (2.29)", "1 Si at 2.54 (2.60)", "2 Si at 2.65 (2.85)"], "largest move of a host atom, Å": 0.36, "distance from the site's middle, Å": 0.93, "swelling of the crystal at a fixed number of sites, Å³, from the stress": 2.2, "Bader charge, e": -1.57, "host atoms' median Bader charges, e": {"Zr": 1.44}}, "search": {"starts": 1}}, {"defect": "Pt on the Si site 4c (number 1)", "the added resistivity in the dilute limit, in µΩ·cm per at.%, as a mean over directions": {"r²SCAN": 36.0, "PBEsol": 34.8, "RPBE": 35.1, "LAK": 36.9}, "the methods' range, as % of their mean": 6, "that resistivity along each axis, in r²SCAN": {"a": 28.8, "b": 58.6, "c": 20.6}, "that resistivity from the small cell, in r²SCAN": {"relaxed": 42.4, "with the host's atoms left on their sites": 42.0, "relaxed, with spin–orbit coupling": 43.2}, "the relaxed defect, in r²SCAN": {"nearest atoms' distances from it, Å (and those of their sites in the perfect crystal)": ["2 Si at 2.33 (2.36)", "4 Zr at 2.79 (2.74)"], "largest move of a host atom, Å": 0.06, "swelling of the crystal at a fixed number of sites, Å³, from the stress": 6.6, "Bader charge, e": -2.03, "host atoms' median Bader charges, e": {"Zr": 1.44}}, "search": {"starts": 1}, "doubts": ["Some of these results are doubtful; see the notes after them."], "notes_on_the_results": {"doubts": ["The small cell's value is 18% higher, so the large one's may not have converged."]}}, {"defect": "Pt on the Si site 4c (number 2)", "the added resistivity in the dilute limit, in µΩ·cm per at.%, as a mean over directions": {"r²SCAN": 40.9, "PBEsol": 37.3, "RPBE": 39.1, "LAK": 43.1}, "the methods' range, as % of their mean": 14, "that resistivity along each axis, in r²SCAN": {"a": 22.5, "b": 84.6, "c": 15.6}, "that resistivity from the small cell, in r²SCAN": {"relaxed": 47.5, "with the host's atoms left on their sites": 57.5, "relaxed, with spin–orbit coupling": 47.8}, "the relaxed defect, in r²SCAN": {"nearest atoms' distances from it, Å (and those of their sites in the perfect crystal)": ["4 Si at 2.53 (2.60)", "2 Zr at 2.88 (2.81)", "2 Zr at 2.91 (2.83)"], "largest move of a host atom, Å": 0.08, "swelling of the crystal at a fixed number of sites, Å³, from the stress": 1.7, "Bader charge, e": -1.34, "host atoms' median Bader charges, e": {"Zr": 1.44}}, "search": {"starts": 1}, "doubts": ["Some of these results are doubtful; see the notes after them."], "notes_on_the_results": {"doubts": ["The small cell's value is 16% higher, so the large one's may not have converged."]}}], "where it sits": {"about": "Each place's energy over the lowest one's, in eV, with any host atom that it replaces returned to the crystal. Vibrations are left out, and this doesn't say how much dissolves. The energies depend on the host's chemical potentials, and are given at the two outer bounds, where one of its own point defects costs nothing. A compound that forms a second phase first can stop an eV or more short of either. A functional is left out if those defects lack it, or if in it they would form by themselves. A place that is lowest at both bounds is lowest at any composition, and otherwise these don't settle it.", "at the bound that is rich in Zr": {"bound to a vacancy on the Zr site": {"r²SCAN": 3.91, "PBEsol": 4.71, "RPBE": 3.81}, "on the Si site 4c (number 1)": {"r²SCAN": 0.45, "PBEsol": 0.61, "RPBE": 0.48}, "on the Si site 4c (number 2)": {"r²SCAN": 0.0, "PBEsol": 0.0, "RPBE": 0.0}}, "at the bound that is rich in Si": {"bound to a vacancy on the Zr site": {"r²SCAN": 0.0, "PBEsol": 0.0, "RPBE": 0.0}, "on the Si site 4c (number 1)": {"r²SCAN": 1.24, "PBEsol": 1.38, "RPBE": 1.1}, "on the Si site 4c (number 2)": {"r²SCAN": 0.79, "PBEsol": 0.77, "RPBE": 0.63}}, "halfway between those": {"bound to a vacancy on the Zr site": {"r²SCAN": 1.56, "PBEsol": 1.97, "RPBE": 1.59}, "on the Si site 4c (number 1)": {"r²SCAN": 0.45, "PBEsol": 0.61, "RPBE": 0.48}, "on the Si site 4c (number 2)": {"r²SCAN": 0.0, "PBEsol": 0.0, "RPBE": 0.0}}}, "series": ["The resistivity of Pt in place of an atom in conductors for wiring", "The resistivity of foreign atoms on the Zr site of ZrSi2", "The resistivity of foreign atoms on the Si site 4c (number 1) of ZrSi2", "The resistivity of foreign atoms on the Si site 4c (number 2) of ZrSi2"], "structures, in r²SCAN": {"crystal": {"primitive vectors, Å": [[0.0, 0.0, -3.6654], [-3.6887, 0.0, 0.0], [-1.8443, 7.4354, 0.0]], "atoms, Å": ["Zr -3.6887 1.575 -0.9164", "Zr -1.8443 5.8604 -2.7491", "Si -1.8443 0.7683 -2.7491", "Si -3.6887 6.6671 -0.9164", "Si -1.8443 3.7137 -0.9164", "Si -3.6887 3.7217 -2.7491"], "supercell, in primitive vectors": [[-3, 3, 0], [3, 3, 0], [-3, 1, -2]]}, "Pt bound to a vacancy on the Zr site": {"place in the crystal, Å": [-3.689, 1.575, -0.916], "nearest atoms, from there": ["Pt 0 0.838 0.409", "Si -1.687 -0.731 1.715", "Si 1.687 -0.731 1.715", "Si 1.73 -0.798 -1.78", "Si -1.73 -0.798 -1.78", "Si 0 2.108 -1.795", "Si 1.948 2.224 0.016", "Si -1.948 2.224 0.016", "Si 1.822 -2.346 -0.013", "Si -1.822 -2.346 -0.013", "Si 0 2.376 2.114", "Zr 0 -3.177 1.844", "Zr 0 0.029 3.681", "Zr 0 -3.176 -1.863", "Zr -3.684 -0.015 -0.008", "Zr 3.684 -0.015 -0.008", "Zr 0 -0.017 -3.685", "Si 1.841 2.124 -3.657", "Si -1.841 2.124 -3.657", "Si -3.685 2.134 -1.826", "Si 3.685 2.134 -1.826", "Si -3.693 2.15 1.831", "Si 3.693 2.15 1.831", "Si 1.841 -2.281 3.614", "Si -1.841 -2.281 3.614", "Si -1.873 2.158 3.701", "Si 1.873 2.158 3.701"]}, "Pt on the Si site 4c (number 1)": {"place in the crystal, Å": [-1.844, 0.768, -2.749], "nearest atoms, from there": ["Pt 0 -0.045 0", "Si 0 -1.489 1.831", "Si 0 -1.489 -1.831", "Zr 1.88 0.82 -1.878", "Zr -1.88 0.82 -1.878", "Zr -1.88 0.82 1.878", "Zr 1.88 0.82 1.878", "Zr 1.883 -2.384 0", "Zr -1.883 -2.384 0", "Si -1.835 2.926 0", "Si 1.835 2.926 0", "Si 0 2.928 -1.832", "Si 0 2.928 1.832", "Si -3.667 -0.005 0", "Si 3.667 -0.005 0", "Si 0 -0.017 -3.682", "Si 0 -0.017 3.682", "Si 3.689 -1.529 1.84", "Si -3.689 -1.529 1.84", "Si 3.689 -1.529 -1.84", "Si -3.689 -1.529 -1.84", "Si 0 -4.473 0", "Zr 1.842 -2.34 3.668", "Zr 1.842 -2.34 -3.668", "Zr -1.842 -2.34 -3.668", "Zr -1.842 -2.34 3.668"]}, "Pt on the Si site 4c (number 2)": {"place in the crystal, Å": [-1.844, 3.714, -0.916], "nearest atoms, from there": ["Pt 0 -0.013 0", "Si -1.793 0.013 -1.778", "Si 1.793 0.013 -1.778", "Si 1.793 0.013 1.778", "Si -1.793 0.013 1.778", "Zr -1.9 -2.181 0", "Zr 1.9 -2.181 0", "Zr 0 2.195 -1.889", "Zr 0 2.195 1.889", "Si 0 -2.866 -1.82", "Si 0 -2.866 1.82", "Si -1.821 2.875 0", "Si 1.821 2.875 0", "Si 0 0.006 -3.666", "Si 0 0.006 3.666", "Si -3.691 -0.009 0", "Si 3.691 -0.009 0", "Si 0 -4.435 0", "Zr 1.852 -2.14 -3.674", "Zr -1.852 -2.14 -3.674", "Zr 1.852 -2.14 3.674", "Zr -1.852 -2.14 3.674", "Zr -3.7 2.151 1.838", "Zr -3.7 2.151 -1.838", "Zr 3.7 2.151 -1.838", "Zr 3.7 2.151 1.838"]}}, "run_times": ["r²SCAN relaxation of the perfect crystal in our DFT code (6 atoms): 23 s on 8 vCPUs (AMD EPYC).", "r²SCAN relaxations from several starts, without symmetry, in our DFT code, 3 runs (72 atoms): 297 to 484 s each on 16 vCPUs (AMD EPYC 9R45, Intel Xeon 6975P-C).", "r²SCAN search for lower electronic states in our DFT code, 3 runs (72 atoms): 430 to 867 s each on 16 vCPUs (AMD EPYC, AMD EPYC 9755, Intel Xeon 6975P-C).", "PBEsol stresses of the perfect crystal, for its volume, in our DFT code (6 atoms): 41 s on 8 vCPUs (AMD EPYC).", "PBEsol search for lower electronic states in our DFT code, 3 runs (72 atoms): 227 to 433 s each on 16 vCPUs (Intel Xeon, Intel Xeon 6975P-C).", "RPBE stresses of the perfect crystal, for its volume, in our DFT code (6 atoms): 40 s on 8 vCPUs (AMD EPYC).", "RPBE search for lower electronic states in our DFT code, 3 runs (72 atoms): 269 to 472 s each on 16 vCPUs (AMD EPYC, Intel Xeon).", "r²SCAN relaxation in our DFT code, 3 runs (216 atoms): 370 to 875 s each on 16 vCPUs (AMD EPYC 9755, Intel Xeon, Intel Xeon 6975P-C).", "r²SCAN residual resistivity in our DFT code, 9 runs (72 to 216 atoms): 322 to 1,127 s each on 16 vCPUs (AMD EPYC 9755, Intel Xeon, Intel Xeon 6975P-C).", "PBEsol residual resistivity in our DFT code, 3 runs (216 atoms): 814 to 1,039 s each on 16 vCPUs (AMD EPYC 9755, Intel Xeon 6975P-C, Intel Xeon Platinum 8488C).", "RPBE residual resistivity in our DFT code, 3 runs (216 atoms): 822 to 1,922 s each on 16 vCPUs (Intel Xeon, Intel Xeon 6975P-C).", "LAK stresses of the perfect crystal, for its volume, in our DFT code (6 atoms): 53 s on 8 vCPUs (AMD EPYC).", "LAK residual resistivity in our DFT code, in which at least one calculation stopped for want of memory: 527 s on 16 vCPUs (Intel Xeon 6975P-C).", "LAK residual resistivity in our DFT code (216 atoms): 38 s on one H100.", "r²SCAN+SOC residual resistivity in our DFT code, 3 runs (72 atoms): 1,127 to 2,499 s each on 16 vCPUs (AMD EPYC, AMD EPYC 9755).", "r²SCAN single point on the perfect supercell in our DFT code, 2 runs (72 to 216 atoms): 11 to 47 s each on 16 vCPUs (AMD EPYC).", "PBEsol single point on the perfect supercell in our DFT code (216 atoms): 28 s on 16 vCPUs (AMD EPYC).", "RPBE single point on the perfect supercell in our DFT code (216 atoms): 35 s on 16 vCPUs (AMD EPYC).", "r²SCAN stresses of the perfect crystal, for its volume, in our DFT code (6 atoms): 48 s on 8 vCPUs (AMD EPYC).", "LAK residual resistivity in our DFT code, 2 runs (216 atoms): 724 to 1,491 s each on 16 vCPUs (Intel Xeon, Intel Xeon 6975P-C)."]}